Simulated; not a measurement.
{"formula": "VCuSi2", "space_group": "P4/nmm", "property": "relaxed structure and formation energy", "method": {"name": "r²SCAN", "program": "dft", "known_error": "On alloys and other crystals with few anions or none in our tests, it missed measured formation enthalpies by 0.05 eV per atom and volumes by 1.5% on average. Its competing phases and elements may have used any of our builds. Put on one zero, their energies agreed within 0.13 meV per atom in nine of ten, but about one magnetic run in fifty ended in another state."}, "notes": ["A learned potential took the relaxation's first steps, and DFT finished it. No distortion of lower symmetry was looked for, except any that an order of spins or orbitals brings, so the crystal may be unstable against one.", "The hull is built from a list of measured and predicted phases of these elements, in the same method. Most of those were relaxed by a learned potential and then loosely by DFT, which in a few left the potential's cell as it was.", "In our tests the cohesive energies of 22 transition metals missed by 0.4 eV per atom on average, and a compound carries its elements' errors in proportion.", "The states at the Fermi level are averaged over about 0.1 eV.", "A label such as Si1 counts that element's sites, in the structure's order.", "The formation energy is relative to bcc V, fcc Cu and diamond Si.", "Our list of phases has no other structure of this formula, so none was compared."], "values": {"formation_energy_eV_per_atom": -0.323, "energy_above_hull_meV_per_atom": 32, "cohesive_energy_eV_per_atom": 4.8, "band_gap_eV": 0.0, "states_at_fermi_level_per_eV_per_atom": 0.18, "unenhanced_sommerfeld_coefficient_mJ_per_K2_per_mol_of_atoms": 0.41, "density_g_per_cm3": 5.66, "volume_Å3_per_atom": 12.52, "magnetic_order": "none", "dimensions_of_bonding": 3, "is_polar": false, "nearest_neighbours_Å": {"Cu–Si": 2.39, "Si–Si": 2.45, "V–Si": 2.53}, "neighbours": {"V": "8 Si (4 at 2.53 and 4 at 2.54 Å) and 4 Cu at 2.89 Å [distorted cuboctahedron]", "Cu": "4 Si at 2.39 Å, 4 Cu at 2.45 Å and 4 V at 2.89 Å [cuboctahedron]", "Si1": "4 Si at 2.45 Å and 4 V at 2.53 Å", "Si2": "4 Cu at 2.39 Å and 4 V at 2.54 Å"}, "shortest_distances_of_other_pairs_Å": {"V–V": 3.47}, "lowest_mixture_of_other_formulas": [{"formula": "VSi2", "space_group": "P6_222", "share_of_atoms": 0.616, "formation_energy_eV_per_atom": -0.464, "structure_is_from": "the Materials Project"}, {"formula": "Cu4Si", "space_group": "P2_13", "share_of_atoms": 0.312, "formation_energy_eV_per_atom": -0.081, "structure_is_from": "our own calculations"}, {"formula": "V5Si3", "space_group": "I4/mcm", "share_of_atoms": 0.071, "formation_energy_eV_per_atom": -0.622, "structure_is_from": "the Materials Project"}], "energy_above_that_mixture_meV_per_atom": 32}, "structure": {"origin_choice": 2, "cell": {"a": 3.472, "c": 8.308}, "sites": [["V", "2c", 0.25, 0.25, 0.2785], ["Cu", "2a", 0.75, 0.25, 0], ["Si", "2b", 0.75, 0.25, 0.5], ["Si", "2c", 0.25, 0.25, 0.802]], "relaxed_in": "r²SCAN", "before_relaxation": {"source": "a calculated one from the Open Quantum Materials Database", "space_group": "P4/nmm", "origin_choice": 2, "cell": {"a": 3.488, "c": 8.362}, "sites": [["V", "2c", 0.25, 0.25, 0.279], ["Cu", "2a", 0.75, 0.25, 0], ["Si", "2b", 0.75, 0.25, 0.5], ["Si", "2c", 0.25, 0.25, 0.8004]]}}, "notes_on_the_results": {"notes": ["No lower state came from starting with parallel spins.", "It has no gap, as the valence and conduction bands overlap, by at least 0.31 eV."]}, "run_times": {"relaxation_and_ground_state": ["The learned potential PET-OMat, first guess at the structure, which DFT may not use (8 atoms): 8 s on 4 vCPUs (AMD EPYC).", "r²SCAN single point, 5 runs (8 atoms): from 7 s (294 k-points, light settings) to 11 s (294 k-points, spin-polarised, light settings) on 4 vCPUs (AMD EPYC), summing to 46 s.", "r²SCAN relaxation (8 atoms, 384 k-points, 7 steps): 19 s on 4 vCPUs (AMD EPYC).", "r²SCAN single point with band energies, 3 runs (8 atoms, 432 k-points): from 7 s (bands at 7 k-points) to 19 s (bands at 211 k-points) on 4 vCPUs (AMD EPYC), summing to 36 s.", "r²SCAN single point with band energies (8 atoms, 432 k-points, bands at 656 k-points): 13 s on 16 vCPUs (AMD EPYC).", "Together these used 11 vCPU-minutes."]}}